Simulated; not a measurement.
{"material": "amorphous Si₀.₆Al₀.₄O₀.₇₂N₀.₇₂ on GaAs", "family": "amorphous insulators on silicon, germanium and other cubic channels", "design": {"channel": "GaAs", "host": "Si", "guest": "Al", "share": 0.4, "nitrogen": 0.5}, "what": "one cell of amorphous Si₀.₆Al₀.₄O₀.₇₂N₀.₇₂", "formula": "Al20N36O36Si30", "method": "Quenched from the melt with the learned potential PET-MAD, which also gave the vibrations, and relaxed with its cell in r²SCAN (our DFT code). The gap with vibrations is from one snapshot, so its difference from the gap at rest is noisy. A gap is at Γ. It passes over one filled level for every 20 anions, and up to as many empty ones that are spread over fewer than ten atoms. The optical permittivity is from r²SCAN in VASP.", "check_against_measurements": {"summary": "This method failed its check, against internal photoemission from one group on 12 channels and photoemission from seven groups on silicon. Between channels, a change in the insulator's conduction edge over the channel's valence edge was 0.68 eV off (root mean square), where 0.5 was allowed and predicting no change gives 0.70. A change of insulator was 0.69 eV off for electrons, against 0.64, and 0.87 for holes, against 0.92. Without silica, both were about twice as far off as predicting no change. Against internal photoemission, the conduction edges of insulators other than silica lay 0.5 eV too low on silicon, on average, and 0.5 eV too high on germanium. Barriers for holes were 0.7 eV too high on average, and Al₂O₃'s and HfO₂'s on silicon 0.9 to 2.3 eV too high. Nine of the alloy channels weren't compared, SiGe among them. The channel's gap, which the barrier for electrons subtracts, is unchecked, as are the density, the permittivity and the bonds.", "properties": {}}, "caveats": ["By our own rule, a cell is partly crystallised if its cations' strongest Bragg peak is over half a perfect crystal's. Glassy ones have 0.15 to 0.4 of it, and some lie between.", "The hybrid's gaps of these glasses can miss those of real films by about 2 eV either way. Silica's is 9.9 eV against a measured 8.9 (Afanas'ev and Stesmans, 2000)."], "quench_ps": 13.8, "partly_crystallised": false, "density_g_cm3": 2.536, "optical_permittivity_zz": 2.964, "gap_ev": {"r2scan": 2.902, "hse06": 3.815, "dielectric_dependent_pbe0": 5.329, "dielectric_dependent_pbe0_with_vibrations": 5.503}, "cations": {"Al": {"anions_around": 4.15, "median_bond_angstrom": 1.869}, "Si": {"anions_around": 3.9, "median_bond_angstrom": 1.692}}, "largest_force_left_ev_angstrom": 0.02, "structure_from_learned_potential": {"lattice_angstrom": [[11.743, 0.0, 0.0], [0.0, 11.743, 0.0], [0.0, 0.0, 11.743]], "sites_fractional": [["Al", 0.8238, 0.5438, 0.234], ["Si", 0.6615, 0.6418, 0.0473], ["O", 0.8614, 0.8252, 0.7667], ["Al", 0.5194, 0.0433, 0.3193], ["N", 0.7385, 0.2989, 0.9818], ["N", 0.2301, 0.0883, 0.5532], ["N", 0.8576, 0.9266, 0.4838], ["Si", 0.0417, 0.4444, 0.8298], ["Si", 0.3817, 0.8093, 0.7368], ["N", 0.9756, 0.386, 0.0784], ["Si", 0.5371, 0.9529, 0.8517], ["N", 0.0268, 0.2818, 0.2889], ["Al", 0.8546, 0.0623, 0.225], ["N", 0.6982, 0.2695, 0.7758], ["N", 0.5837, 0.199, 0.3552], ["N", 0.5745, 0.3877, 0.1684], ["Si", 0.9206, 0.0427, 0.4249], ["Si", 0.6124, 0.6777, 0.3334], ["N", 0.0747, 0.7707, 0.8185], ["Si", 0.435, 0.9323, 0.0903], ["N", 0.8932, 0.426, 0.8323], ["N", 0.8739, 0.1837, 0.1335], ["O", 0.2024, 0.1179, 0.3148], ["N", 0.5184, 0.388, 0.9291], ["Si", 0.1812, 0.7594, 0.444], ["Si", 0.1642, 0.2514, 0.7508], ["N", 0.3563, 0.5981, 0.2194], ["O", 0.1496, 0.9001, 0.081], ["Al", 0.66, 0.9339, 0.0835], ["O", 0.84, 0.0612, 0.7051], ["O", 0.9931, 0.0408, 0.2911], ["Al", 0.2624, 0.026, 0.4156], ["Al", 0.0935, 0.5066, 0.0859], ["O", 0.7243, 0.0581, 0.0158], ["O", 0.5378, 0.9702, 0.191], ["Si", 0.3742, 0.5838, 0.3618], ["O", 0.8925, 0.7011, 0.2155], ["N", 0.1125, 0.3238, 0.8682], ["Si", 0.4435, 0.6853, 0.1424], ["Si", 0.8048, 0.1641, 0.0114], ["N", 0.3327, 0.4428, 0.3631], ["O", 0.6041, 0.6165, 0.6223], ["O", 0.6417, 0.9897, 0.4038], ["Al", 0.217, 0.7685, 0.0658], ["O", 0.4029, 0.0138, 0.3902], ["Al", 0.6326, 0.3485, 0.3057], ["O", 0.1056, 0.6567, 0.1461], ["Si", 0.2978, 0.038, 0.8123], ["O", 0.6983, 0.5774, 0.303], ["O", 0.208, 0.045, 0.9186], ["N", 0.2104, 0.3181, 0.6277], ["N", 0.1615, 0.7079, 0.582], ["Si", 0.0907, 0.1516, 0.249], ["Si", 0.8216, 0.3047, 0.8479], ["O", 0.3334, 0.0272, 0.1001], ["Al", 0.8442, 0.803, 0.1105], ["N", 0.5149, 0.8255, 0.7854], ["O", 0.3014, 0.6815, 0.4282], ["N", 0.0419, 0.5483, 0.9417], ["Al", 0.7133, 0.3939, 0.1056], ["Al", 0.5378, 0.5207, 0.5384], ["Al", 0.8287, 0.9082, 0.6499], ["N", 0.4082, 0.2668, 0.5405], ["Si", 0.5413, 0.2533, 0.4955], ["N", 0.5367, 0.9304, 0.9916], ["Si", 0.95, 0.0888, 0.7941], ["Al", 0.2968, 0.3951, 0.52], ["N", 0.0577, 0.1494, 0.7201], ["N", 0.7951, 0.3816, 0.2425], ["O", 0.0083, 0.1089, 0.5028], ["O", 0.4282, 0.773, 0.5991], ["N", 0.9031, 0.1882, 0.897], ["N", 0.1142, 0.1426, 0.1011], ["O", 0.5347, 0.7338, 0.2374], ["N", 0.2789, 0.9099, 0.7424], ["O", 0.7991, 0.9334, 0.1762], ["N", 0.5253, 0.5923, 0.0564], ["O", 0.4302, 0.0403, 0.8425], ["N", 0.1202, 0.4872, 0.4819], ["O", 0.3587, 0.41, 0.0995], ["Si", 0.0204, 0.6634, 0.2549], ["Si", 0.0964, 0.0678, 0.602], ["N", 0.6995, 0.7724, 0.0678], ["Si", 0.7178, 0.884, 0.4686], ["Si", 0.6188, 0.3056, 0.8909], ["Si", 0.1991, 0.0278, 0.0552], ["O", 0.6374, 0.0271, 0.7946], ["O", 0.6851, 0.775, 0.391], ["Si", 0.9161, 0.3088, 0.1972], ["Si", 0.9565, 0.8396, 0.8645], ["O", 0.5099, 0.6064, 0.4076], ["O", 0.9768, 0.9789, 0.8711], ["N", 0.8155, 0.1244, 0.3659], ["O", 0.0778, 0.7218, 0.3606], ["N", 0.7701, 0.5408, 0.0632], ["O", 0.5865, 0.3909, 0.4616], ["N", 0.6856, 0.863, 0.6038], ["O", 0.0583, 0.9378, 0.6355], ["O", 0.2229, 0.6634, 0.9589], ["Al", 0.8954, 0.4931, 0.9772], ["Al", 0.581, 0.7619, 0.6548], ["O", 0.9279, 0.7971, 0.9918], ["N", 0.3685, 0.8, 0.1016], ["Si", 0.3012, 0.1991, 0.6134], ["N", 0.6471, 0.17, 0.5598], ["Al", 0.329, 0.6595, 0.5999], ["O", 0.384, 0.5192, 0.57], ["Al", 0.1471, 0.835, 0.698], ["Al", 0.6931, 0.1257, 0.7033], ["Si", 0.69, 0.124, 0.4295], ["Al", 0.0465, 0.2486, 0.998], ["N", 0.2871, 0.1709, 0.757], ["N", 0.1049, 0.5422, 0.7387], ["O", 0.2013, 0.889, 0.4275], ["O", 0.3118, 0.6868, 0.7482], ["O", 0.1704, 0.4485, 0.2056], ["Al", 0.0801, 0.4218, 0.345], ["Si", 0.3092, 0.459, 0.2187], ["O", 0.9768, 0.5308, 0.285], ["Si", 0.1121, 0.5677, 0.5958], ["Si", 0.4919, 0.4385, 0.0616], ["Si", 0.1258, 0.646, 0.8608]]}, "structure_after_r2scan": {"lattice_angstrom": [[11.831, -0.216, 0.403], [-0.216, 11.372, 0.172], [0.403, 0.172, 12.006]], "sites_fractional": [["Al", 0.8257, 0.5487, 0.228], ["Si", 0.6741, 0.6455, 0.045], ["O", 0.8494, 0.8127, 0.7691], ["Al", 0.5281, 0.0463, 0.3187], ["N", 0.7518, 0.3061, 0.98], ["N", 0.2244, 0.0773, 0.5448], ["N", 0.8473, 0.9272, 0.4925], ["Si", 0.0743, 0.4532, 0.8225], ["Si", 0.3612, 0.7967, 0.7491], ["N", 0.9864, 0.3955, 0.0741], ["Si", 0.5211, 0.9495, 0.8545], ["N", 0.0173, 0.2814, 0.2814], ["Al", 0.861, 0.0615, 0.2265], ["N", 0.7214, 0.2802, 0.7782], ["N", 0.5938, 0.1997, 0.3597], ["N", 0.5814, 0.386, 0.1684], ["Si", 0.919, 0.043, 0.4238], ["Si", 0.6122, 0.6781, 0.3325], ["N", 0.0638, 0.7584, 0.8036], ["Si", 0.4405, 0.9473, 0.0942], ["N", 0.923, 0.4426, 0.8369], ["N", 0.8772, 0.1839, 0.1271], ["O", 0.2007, 0.1341, 0.3106], ["N", 0.5335, 0.3883, 0.937], ["Si", 0.1797, 0.7581, 0.4359], ["Si", 0.1628, 0.2436, 0.7435], ["N", 0.3703, 0.5926, 0.2208], ["O", 0.1516, 0.9181, 0.1274], ["Al", 0.6629, 0.9371, 0.0742], ["O", 0.8317, 0.0574, 0.7123], ["O", 0.9947, 0.039, 0.2906], ["Al", 0.2585, 0.0326, 0.4028], ["Al", 0.1079, 0.509, 0.0886], ["O", 0.7337, 0.0575, 0.0002], ["O", 0.5468, 0.9884, 0.1841], ["Si", 0.3697, 0.5852, 0.3618], ["O", 0.8984, 0.7093, 0.2122], ["N", 0.1259, 0.3207, 0.8606], ["Si", 0.4554, 0.6929, 0.1472], ["Si", 0.8137, 0.1678, 0.0084], ["N", 0.3275, 0.4372, 0.366], ["O", 0.589, 0.6014, 0.63], ["O", 0.636, 0.9861, 0.4141], ["Al", 0.2229, 0.7905, 0.1045], ["O", 0.3988, 0.0206, 0.3736], ["Al", 0.6375, 0.3561, 0.3032], ["O", 0.1168, 0.6619, 0.1524], ["Si", 0.2806, 0.022, 0.8173], ["O", 0.6956, 0.5757, 0.2975], ["O", 0.1936, 0.03, 0.929], ["N", 0.2132, 0.3039, 0.6181], ["N", 0.1547, 0.7027, 0.5728], ["Si", 0.0917, 0.158, 0.2458], ["Si", 0.8432, 0.3173, 0.8474], ["O", 0.3402, 0.043, 0.0914], ["Al", 0.8506, 0.808, 0.1041], ["N", 0.492, 0.8176, 0.7915], ["O", 0.2958, 0.6907, 0.4046], ["N", 0.0915, 0.554, 0.9366], ["Al", 0.7217, 0.3969, 0.1023], ["Al", 0.522, 0.5201, 0.5383], ["Al", 0.8141, 0.8998, 0.6556], ["N", 0.4129, 0.2527, 0.5389], ["Si", 0.5479, 0.2522, 0.4963], ["N", 0.5398, 0.9328, 0.9907], ["Si", 0.942, 0.0854, 0.7923], ["Al", 0.307, 0.377, 0.5134], ["N", 0.0507, 0.1468, 0.7113], ["N", 0.7955, 0.3821, 0.2354], ["O", 0.0055, 0.1118, 0.4967], ["O", 0.3972, 0.7289, 0.6308], ["N", 0.9132, 0.1922, 0.8934], ["N", 0.1221, 0.1565, 0.1011], ["O", 0.5473, 0.7396, 0.2363], ["N", 0.2631, 0.8986, 0.7385], ["O", 0.8049, 0.9371, 0.1695], ["N", 0.5361, 0.5976, 0.0579], ["O", 0.404, 0.018, 0.8606], ["N", 0.0889, 0.4834, 0.4674], ["O", 0.3677, 0.4008, 0.1084], ["Si", 0.0202, 0.6687, 0.2563], ["Si", 0.0871, 0.0675, 0.5928], ["N", 0.7088, 0.7815, 0.0599], ["Si", 0.7094, 0.8779, 0.4792], ["Si", 0.6384, 0.3153, 0.8924], ["Si", 0.2038, 0.0384, 0.0635], ["O", 0.6114, 0.0383, 0.7848], ["O", 0.6832, 0.7696, 0.3985], ["Si", 0.9169, 0.3117, 0.1907], ["Si", 0.9483, 0.826, 0.8556], ["O", 0.5022, 0.6092, 0.4092], ["O", 0.9636, 0.9701, 0.8671], ["N", 0.819, 0.123, 0.364], ["O", 0.0708, 0.722, 0.362], ["N", 0.7846, 0.549, 0.0593], ["O", 0.5842, 0.3965, 0.4587], ["N", 0.6717, 0.8501, 0.6126], ["O", 0.0422, 0.9327, 0.6279], ["O", 0.222, 0.7498, 0.9704], ["Al", 0.9219, 0.5117, 0.9745], ["Al", 0.5608, 0.7455, 0.6673], ["O", 0.932, 0.7753, 0.9846], ["N", 0.3753, 0.8108, 0.1275], ["Si", 0.2991, 0.1811, 0.609], ["N", 0.6537, 0.1764, 0.5603], ["Al", 0.2843, 0.6112, 0.6505], ["O", 0.3694, 0.5074, 0.5727], ["Al", 0.1329, 0.831, 0.6791], ["Al", 0.6955, 0.1364, 0.7036], ["Si", 0.6937, 0.1238, 0.4324], ["Al", 0.0563, 0.2531, 0.9941], ["N", 0.2775, 0.1534, 0.7503], ["N", 0.1326, 0.5183, 0.7035], ["O", 0.1922, 0.8933, 0.412], ["O", 0.2753, 0.6687, 0.7904], ["O", 0.1756, 0.4497, 0.2075], ["Al", 0.0678, 0.4201, 0.3377], ["Si", 0.3134, 0.4531, 0.2236], ["O", 0.9716, 0.5307, 0.2769], ["Si", 0.0937, 0.5577, 0.5778], ["Si", 0.5017, 0.4369, 0.0674], ["Si", 0.1553, 0.6871, 0.878]]}, "run_times": ["r²SCAN and HSE06 on the channel's crystal in our DFT code (8 atoms): 46 s on 16 vCPUs (Intel Xeon).", "melt, quench and vibrations of the glass with PET-MAD, 6 runs (122 atoms): 2,355 to 3,455 s each on 4 vCPUs (AMD EPYC).", "r²SCAN relaxation of the glass in our DFT code, 6 runs (122 atoms): 114 to 512 s each on 16 vCPUs (AMD EPYC, Intel Xeon).", "levels of the glass in our DFT code, once with HSE06 and twice with dielectric-dependent PBE0, 6 runs (122 atoms): 150 to 488 s each on 16 vCPUs (AMD EPYC, Intel Xeon).", "melt and quench of the insulator on the channel with PET-MAD, 10 runs (261 atoms): 711 to 1,678 s each on 16 vCPUs (AMD EPYC, Intel Xeon).", "r²SCAN relaxation of the stack in our DFT code, 10 runs (261 atoms): 189 to 531 s each on 16 vCPUs (AMD EPYC, Intel Xeon)."]}